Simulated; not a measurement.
{"formula": "Na2CaHfS4", "space_group": "P2/m", "property": "effective masses", "method": {"name": "r²SCAN without spin–orbit coupling or phonons, as the bare bands' conductivity masses, averaged over each edge's carriers at 300 K", "program": "The DFT code and BoltzTraP2 26.3.1", "known_error": "In our tests against HSE06 with spin–orbit coupling, r²SCAN's mean masses were 8% off for the electrons of 12 semiconductors and 13% off for the holes of nine, which were mostly too light."}, "notes": ["A carrier's mass is the harmonic mean over directions.", "The distance to the next band is the least at one k-point, among the states within 0.1 eV of the edge.", "The remaining notes are on the crystal's structure and ground state.", "The gap in r²SCAN is typically 20 to 30% too narrow, by our tests."], "values": {"electron_mass_mₑ": 0.63, "electron_masses_by_direction_mₑ": {"along b": 0.28, "at 2° from [101]": 1.0, "along [10−1]": 7.1}, "electron_density_of_states_mass_mₑ": 1.1, "effective_density_of_conduction_states_at_300_K_per_cm3": 2.9e+19, "conduction_bottom_at": "Γ", "distance_to_the_next_conduction_band_eV": 1.52, "hole_mass_mₑ": 0.74, "hole_masses_by_direction_mₑ": {"along b": 0.33, "at 2° from a": 1.1, "at 2° from the normal to the ab plane": 9.7}, "hole_density_of_states_mass_mₑ": 1.3, "effective_density_of_valence_states_at_300_K_per_cm3": 3.6e+19, "valence_top_at": "Γ", "distance_to_the_next_valence_band_eV": 0.17}, "structure": {"cell": {"a": 6.792, "b": 3.847, "c": 6.926, "beta": 108.32}, "sites": [["Na", "1a", 0, 0, 0], ["Na", "1e", 0.5, 0.5, 0], ["Ca", "1f", 0, 0.5, 0.5], ["Hf", "1g", 0.5, 0, 0.5], ["S", "2m", 0.2682, 0, 0.7242], ["S", "2n", 0.2797, 0.5, 0.2804]], "relaxed_in": "r²SCAN", "starting_structure": "a calculated one from the Alexandria database"}, "ground_state": {"method": "r²SCAN", "program": "dft", "energy_above_hull_meV_per_atom": 33, "magnetic_order": "none"}, "run_times": {"this_property": ["r²SCAN single point with band energies (8 atoms, 54 k-points, bands at 91 k-points): 16 s on 4 vCPUs (Intel Xeon).", "r²SCAN single point with band energies, 4 runs (8 atoms, 54 k-points): from 5 s (bands at 260 k-points) to 10 s (bands at 320 k-points) on 16 vCPUs (Intel Xeon), summing to 33 s.", "BoltzTraP2, band interpolation and Boltzmann transport (8 atoms, 4 bands, 533 irreducible k-points): 6 s on 4 vCPUs (Intel Xeon).", "Together these used 10 vCPU-minutes."]}}